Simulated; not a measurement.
{"material": "amorphous SiO₂/largely crystalline HfO₂ with an oxide layer of Tm, at 10.9×10¹⁴ cations/cm²", "family": "thinner and thicker dipole layers between amorphous silica and largely crystalline hafnia", "design": {"dopant": "Tm", "codopant": null, "share": 50, "cations": 12}, "added_cations_1e14_per_cm2": {"Tm": 10.88}, "method": "Learned potentials made this structure. NEP89 quenched the two films, and PET-MAD relaxed them, and then, with every mass set to 25 u, melted the middle of the stack at 5000 K, held it at 3200 K for 4.5 ps, cooled it to 1400 K in 9 ps and then to 100 K, and relaxed it. r²SCAN in our DFT code at 500 eV (PAW, Γ point, dipole correction) then relaxed it for up to 12 steps, towards 0.12 eV/Å. Atoms tagged 0 stayed where the potentials put them, and those tagged 2 moved as one body. The undoped stacks' and crystalline oxides' values were calculated beforehand in our DFT code, with the same PAW files. A threshold shift is the vacuum step of a blank, which is the same stack with a layer of HfO₂, less this stack's. The learned potential is poor for open 4f shells, so it melted Lu in place of Tm, and only the DFT relaxation tells the two apart. There Tm is trivalent, with its 4f electrons held in the core, so their levels are left out of the gap. The blank's layer has as many cations as this one. What HSE06 adds to the blank is taken from a blank with eight. No cell was tested for whether bonds still join the silica to the hafnia.", "check_against_measurements": "At this dose the method failed its check. With La, Al and Y, mean shifts from the blank were 0.37 V off, where predicting no shift gives 0.29, though the three came out in the measured order. From the stack with no layer, which wasn't the check's zero, they were 0.20 V off. The measured values were interpolated or scaled from other doses, and the other elements and quantities are unchecked at this one. No measured shift was compared for Tm.", "limits": "There is no silicon channel, gate metal or fixed charge, and the layer was put at the interface by hand. The potentials have no explicit long-range electrostatics. PET-MAD's energies favour large dipoles more than r²SCAN's do, so it probably exaggerates differences between layers. The slab's free faces can set its gap. The melt's height is fixed by an assumed volume for each oxide, which the added thickness mostly repeats.", "note": "This is one small glass. Its step scatters from glass to glass by 0.6 to 1.2 V, depending on the layer, so only the mean of many is a prediction. A state's shares are as our DFT code divides it among the atoms, and another division would give other shares.", "caution": "Some of these results are doubtful; see the notes after them.", "zero_of_the_shifts": "The blank only adds HfO₂ to HfO₂, which should shift nothing, yet its vacuum step lies 0.41 ± 0.05 V from that of the stack with no layer, for an unknown cause. So the zero of these shifts is unsure by about that much, and those from the blank were mostly more negative than the measured ones. This layer's mean shift is negative from the blank and positive from the stack with no layer, so the calculation doesn't show which way it moves a threshold.", "threshold_shift_of_all_cells_V": {"mean": -0.392, "standard_error": 0.08, "cells": 128, "mean_from_the_stack_with_no_layer": 0.018}, "r2SCAN": {"vacuum_step_hafnia_less_silica_eV": -1.295, "slab_gap_eV": 4.528, "highest_filled_state_shares": {"Si": 0.0, "O": 0.95, "Hf": 0.05, "Tm": 0.01}, "lowest_empty_state_shares": {"Si": 0.01, "O": 0.57, "Hf": 0.27, "Tm": 0.16}, "threshold_shift_V": -0.053, "largest_force_left_eV_per_angstrom": 0.073, "dopants": {"Tm": {"effective_coordination_number": 5.46, "oxygen_bond_angstrom": 2.207, "share_of_its_oxygens_on_Si": 0.43, "share_of_its_oxygens_on_Hf": 0.57}}, "Si_O_Si_bridges": 40, "oxygens_on_one_Si": 16, "O_O_bonds": 0}, "structure_from_the_learned_potentials": {"cell_angstrom": [10.5, 10.5, 30.0], "elements": "Si O Si Si Si O O O O Si O O Si O O O O O Si O O Si O O Si Si O Si O Si O O O O Si O O Si O Si O O O Si Si O Si Si Si O Si O O O Si O O O O O O O O Si O O O O O Si O O O Hf Hf Hf Hf Hf Hf O Hf O Hf O O O O O Hf Hf O O O O Hf O O O Hf O O O O O Hf O O O O Hf Hf Hf Hf O O O O O O O O Hf O Hf O O O Hf O O O O Hf O O O O Hf O Hf O O Hf O O Tm O Tm O O O Tm Tm O O Tm O O O O O O O Tm Tm Tm O O Tm Tm Tm O Tm O", "tags": "111101100011101111100011001001100010010001111001001111000110010000110111121221211111212122211222211112121211212212112211112112211122112222221222111111111111111111111111111111", "positions_angstrom": [[10.414, 5.459, 11.058], [6.412, 8.392, 9.513], [5.215, 7.196, 13.057], [2.185, 7.122, 9.364], [8.864, 7.868, 6.191], [2.052, 2.072, 12.372], [1.062, 6.062, 9.997], [5.533, 2.681, 6.528], [7.373, 4.471, 5.888], [2.384, 2.802, 8.744], [0.572, 9.493, 14.59], [9.305, 4.629, 10.173], [4.486, 4.464, 11.456], [10.433, 10.126, 8.419], [2.843, 10.114, 9.64], [8.713, 1.186, 9.676], [8.935, 7.956, 10.136], [3.613, 2.009, 9.508], [7.76, 7.534, 9.176], [9.747, 3.645, 5.239], [7.304, 3.575, 8.332], [9.928, 2.061, 5.619], [4.668, 5.738, 12.504], [6.985, 2.254, 14.707], [4.35, 5.27, 8.648], [6.373, 3.944, 7.039], [2.664, 7.889, 10.723], [0.784, 9.171, 7.407], [3.167, 4.187, 8.529], [8.157, 2.726, 13.621], [2.915, 4.289, 11.273], [6.188, 0.344, 5.509], [8.029, 0.079, 7.355], [1.421, 7.861, 8.092], [1.669, 3.289, 11.386], [2.064, 2.247, 7.28], [4.922, 0.519, 7.862], [6.131, 9.299, 10.804], [10.311, 8.581, 6.27], [8.949, 4.845, 6.021], [3.718, 6.763, 8.728], [9.889, 6.469, 12.216], [1.476, 1.643, 15.275], [8.4, 4.712, 8.847], [4.153, 0.514, 9.291], [1.906, 10.106, 6.724], [2.13, 1.106, 6.147], [8.357, 0.915, 11.243], [5.07, 1.144, 6.362], [5.334, 5.141, 7.38], [2.481, 9.46, 11.135], [3.342, 10.086, 12.351], [0.248, 1.392, 19.431], [7.422, 5.959, 9.177], [7.746, 10.481, 5.749], [3.649, 1.097, 5.564], [9.071, 6.394, 5.516], [5.119, 4.882, 10.044], [5.09, 3.222, 12.302], [9.815, 1.931, 7.248], [0.899, 1.515, 5.148], [5.561, 8.31, 11.954], [9.45, 4.824, 7.578], [9.256, 0.728, 8.187], [8.181, 7.773, 7.676], [7.981, 8.925, 5.309], [7.79, 2.168, 12.103], [7.468, 10.021, 11.384], [8.751, 1.072, 5.032], [9.609, 8.981, 15.201], [6.489, 6.621, 13.884], [1.221, 2.837, 9.861], [1.899, 2.75, 17.611], [7.107, 9.109, 24.539], [5.457, 2.295, 19.182], [8.857, 6.525, 23.44], [5.354, 1.273, 23.438], [3.625, 10.323, 20.847], [5.355, 6.522, 23.441], [8.93, 6.408, 21.304], [6.955, 10.194, 20.747], [4.582, 2.472, 17.281], [2.69, 7.996, 18.401], [4.984, 5.214, 16.01], [1.854, 10.404, 24.908], [2.12, 9.202, 20.059], [0.11, 5.116, 22.961], [9.665, 4.836, 15.774], [0.106, 9.112, 24.54], [1.855, 6.523, 23.444], [0.102, 10.366, 22.956], [1.959, 1.096, 21.33], [9.185, 4.024, 20.498], [3.604, 10.361, 22.954], [0.106, 3.859, 24.542], [7.107, 2.386, 23.15], [1.853, 2.71, 24.965], [5.428, 6.099, 21.267], [0.266, 3.033, 16.016], [1.548, 4.164, 20.354], [6.74, 3.178, 20.464], [8.857, 7.96, 24.967], [2.39, 7.1, 16.562], [5.355, 10.402, 24.91], [7.403, 4.978, 20.896], [0.107, 7.642, 23.15], [3.779, 6.495, 19.326], [6.928, 0.727, 18.957], [8.854, 10.402, 24.914], [3.415, 5.256, 20.825], [8.857, 1.274, 23.439], [3.606, 9.109, 24.538], [0.081, 5.621, 20.358], [1.855, 7.963, 24.968], [7.018, 3.02, 17.912], [3.594, 0.99, 19.159], [7.108, 10.359, 22.954], [3.605, 7.635, 23.152], [5.074, 8.972, 20.695], [2.388, 9.565, 17.159], [5.333, 1.036, 21.207], [5.791, 7.419, 19.536], [0.105, 2.394, 23.147], [0.563, 6.157, 16.911], [1.813, 6.411, 21.354], [7.106, 7.636, 23.151], [8.852, 5.152, 24.911], [2.002, 2.4, 19.594], [3.939, 3.522, 19.896], [9.349, 2.348, 17.229], [5.356, 2.71, 24.964], [3.602, 5.109, 22.958], [3.533, 3.958, 16.407], [9.979, 5.167, 18.362], [7.103, 5.11, 22.956], [3.605, 2.386, 23.15], [5.354, 5.151, 24.914], [3.604, 3.858, 24.541], [8.857, 2.71, 24.967], [1.853, 1.275, 23.436], [0.967, 7.0, 18.798], [5.356, 7.961, 24.964], [7.106, 3.858, 24.539], [1.855, 5.153, 24.921], [9.628, 2.33, 14.236], [5.748, 4.3, 14.122], [4.959, 8.113, 17.812], [9.608, 8.652, 11.914], [8.78, 8.404, 13.912], [10.039, 7.568, 15.938], [1.642, 4.636, 16.03], [3.022, 0.982, 16.78], [5.629, 7.19, 16.003], [0.986, 9.572, 11.686], [7.446, 8.531, 19.885], [8.078, 4.833, 17.455], [7.514, 6.405, 16.219], [8.752, 0.691, 21.127], [4.27, 7.734, 14.256], [7.868, 4.322, 13.567], [9.56, 0.422, 12.148], [0.484, 4.199, 11.964], [3.814, 0.141, 15.003], [0.298, 10.287, 20.766], [2.612, 8.849, 15.126], [8.669, 6.222, 14.34], [6.977, 5.801, 19.094], [3.927, 3.137, 14.712], [0.638, 0.822, 13.42], [7.623, 1.294, 16.598], [8.718, 2.244, 19.489], [8.755, 10.074, 16.006], [3.961, 1.423, 13.283], [5.241, 0.09, 10.42]]}, "structure_after_r2SCAN": {"cell_angstrom": [10.5, 10.5, 30.0], "elements": "Si O Si Si Si O O O O Si O O Si O O O O O Si O O Si O O Si Si O Si O Si O O O O Si O O Si O Si O O O Si Si O Si Si Si O Si O O O Si O O O O O O O O Si O O O O O Si O O O Hf Hf Hf Hf Hf Hf O Hf O Hf O O O O O Hf Hf O O O O Hf O O O Hf O O O O O Hf O O O O Hf Hf Hf Hf O O O O O O O O Hf O Hf O O O Hf O O O O Hf O O O O Hf O Hf O O Hf O O Tm O Tm O O O Tm Tm O O Tm O O O O O O O Tm Tm Tm O O Tm Tm Tm O Tm O", "tags": "111101100011101111100011001001100010010001111001001111000110010000110111121221211111212122211222211112121211212212112211112112211122112222221222111111111111111111111111111111", "positions_angstrom": [[10.484, 5.459, 10.972], [6.418, 8.527, 9.389], [5.605, 7.14, 12.916], [2.192, 7.097, 9.337], [8.864, 7.868, 6.191], [2.228, 2.103, 12.181], [1.098, 5.979, 9.864], [5.533, 2.681, 6.528], [7.373, 4.471, 5.888], [2.384, 2.802, 8.744], [0.988, 9.442, 14.441], [9.293, 4.673, 10.17], [4.596, 4.46, 11.434], [10.433, 10.126, 8.419], [3.007, 10.002, 9.662], [8.79, 1.209, 9.676], [8.839, 7.904, 10.162], [3.581, 1.977, 9.512], [7.701, 7.541, 9.148], [9.747, 3.645, 5.239], [7.304, 3.575, 8.332], [9.928, 2.061, 5.619], [4.953, 5.702, 12.456], [7.557, 2.28, 14.649], [4.35, 5.27, 8.648], [6.373, 3.944, 7.039], [2.616, 7.802, 10.761], [0.784, 9.171, 7.407], [3.167, 4.187, 8.529], [8.679, 2.745, 13.542], [3.003, 4.403, 11.315], [6.188, 0.344, 5.509], [8.029, 0.079, 7.355], [1.421, 7.861, 8.092], [1.766, 3.372, 11.34], [2.064, 2.247, 7.28], [4.922, 0.519, 7.862], [6.221, 9.38, 10.735], [10.311, 8.581, 6.27], [8.949, 4.845, 6.021], [3.718, 6.763, 8.728], [10.12, 6.555, 12.1], [2.222, 1.557, 14.846], [8.386, 4.73, 8.841], [4.21, 0.521, 9.31], [1.906, 10.106, 6.724], [2.13, 1.106, 6.147], [8.487, 0.956, 11.254], [5.07, 1.144, 6.362], [5.334, 5.141, 7.38], [2.493, 9.386, 11.11], [3.148, 9.974, 12.497], [1.036, 1.348, 19.198], [7.373, 5.964, 9.144], [7.746, 10.481, 5.749], [3.649, 1.097, 5.564], [9.071, 6.394, 5.516], [5.167, 4.853, 9.994], [5.224, 3.2, 12.219], [9.815, 1.931, 7.248], [0.899, 1.515, 5.148], [5.702, 8.298, 11.811], [9.45, 4.824, 7.578], [9.256, 0.728, 8.187], [8.181, 7.773, 7.676], [7.981, 8.925, 5.309], [8.086, 2.302, 12.046], [7.546, 10.09, 11.351], [8.751, 1.072, 5.032], [10.1, 8.912, 15.148], [6.971, 6.592, 13.582], [1.23, 2.924, 9.843], [2.669, 2.599, 17.352], [7.915, 9.06, 24.26], [6.253, 2.262, 19.02], [9.665, 6.476, 23.161], [6.162, 1.224, 23.158], [4.424, 10.251, 20.58], [6.162, 6.474, 23.162], [9.732, 6.393, 21.032], [7.748, 10.126, 20.475], [5.455, 2.426, 17.103], [3.418, 7.97, 18.093], [5.588, 5.252, 15.808], [2.661, 10.355, 24.629], [2.931, 9.151, 19.78], [0.918, 5.067, 22.682], [10.406, 4.791, 15.53], [0.914, 9.063, 24.26], [2.662, 6.474, 23.165], [0.91, 10.317, 22.676], [2.763, 1.03, 21.059], [9.968, 3.981, 20.304], [4.411, 10.312, 22.674], [0.914, 3.811, 24.262], [7.914, 2.337, 22.87], [2.661, 2.661, 24.686], [6.199, 6.084, 20.99], [1.009, 2.963, 15.744], [2.34, 4.112, 20.076], [7.511, 3.165, 20.294], [9.664, 7.912, 24.688], [3.002, 7.142, 16.269], [6.162, 10.353, 24.631], [8.193, 4.963, 20.63], [0.914, 7.593, 22.87], [4.538, 6.415, 18.989], [7.699, 0.685, 18.722], [9.661, 10.353, 24.635], [4.198, 5.23, 20.535], [9.664, 1.225, 23.16], [4.414, 9.06, 24.259], [0.869, 5.566, 20.107], [2.663, 7.914, 24.689], [7.845, 3.009, 17.797], [4.392, 0.94, 18.916], [7.915, 10.31, 22.675], [4.412, 7.587, 22.873], [5.889, 8.913, 20.497], [3.065, 9.584, 16.92], [6.121, 0.992, 20.938], [6.544, 7.389, 19.275], [0.913, 2.345, 22.868], [1.258, 6.119, 16.689], [2.617, 6.372, 21.08], [7.914, 7.587, 22.871], [9.66, 5.103, 24.632], [2.787, 2.329, 19.354], [4.696, 3.523, 19.537], [10.124, 2.286, 16.971], [6.163, 2.661, 24.685], [4.409, 5.06, 22.679], [4.273, 3.96, 16.45], [10.696, 5.118, 18.149], [7.911, 5.061, 22.677], [4.412, 2.338, 22.871], [6.161, 5.102, 24.634], [4.412, 3.809, 24.262], [9.665, 2.662, 24.688], [2.66, 1.226, 23.157], [1.726, 6.938, 18.565], [6.164, 7.912, 24.685], [7.913, 3.809, 24.26], [2.663, 5.104, 24.641], [10.176, 2.318, 14.06], [6.237, 4.261, 13.941], [5.654, 8.165, 17.604], [9.628, 8.69, 11.85], [9.131, 8.392, 13.936], [10.593, 7.49, 15.808], [2.376, 4.564, 15.952], [3.89, 0.941, 16.564], [6.266, 7.242, 15.758], [0.948, 9.667, 11.355], [8.218, 8.485, 19.573], [8.804, 4.803, 17.202], [8.085, 6.323, 15.976], [9.546, 0.625, 20.857], [4.769, 7.7, 14.163], [8.381, 4.332, 13.496], [9.609, 0.399, 12.23], [0.553, 4.236, 11.928], [4.564, 0.066, 14.774], [1.084, 10.212, 20.484], [3.128, 8.926, 14.828], [9.25, 6.178, 14.182], [7.729, 5.781, 18.84], [4.511, 3.072, 14.762], [0.969, 0.666, 13.153], [8.266, 1.289, 16.461], [9.527, 2.221, 19.26], [9.325, 9.995, 16.028], [4.058, 1.514, 13.312], [5.296, 0.186, 10.478]]}, "notes_on_the_results": {"known_limit": "Where our DFT code holds a lanthanide's 4f shell in the core, it uses pslibrary's PAW files with an added f projector. That projector was set by agreement with VASP, so a repeat in VASP isn't wholly independent. "}, "run_times": ["melt and quench of 2 cells with the learned potential PET-MAD, 64 runs (174 atoms): 3,238 to 5,021 s each on 4 vCPUs (AMD EPYC).", "r²SCAN relaxation in our DFT code, 128 runs (174 atoms): 156 to 1,093 s each on 16 vCPUs (AMD EPYC, Intel Xeon).", "HSE06 single point in our DFT code, 4 runs (174 atoms): 609 to 1,750 s each on 16 vCPUs (AMD EPYC, Intel Xeon)."]}